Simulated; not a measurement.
{"formula": "Ag2SO4", "space_group": "Fddd", "property": "relaxed structure and ground state", "method": {"name": "PBE", "program": "VASP 6.6.1", "in_general": "The crystal is relaxed with density functional theory in VASP, a plane-wave PAW code, using PBE, a GGA functional, with spin. DFT starts from a learned potential's guess (PET-MAD or PET-OMat) where that lies near the starting structure, and from the starting structure too where the guess goes far. A few collinear magnetic orders are tried wherever a moment survives, and the relaxation keeps the starting symmetry unless such an order lowers it. All this is at 0 K, for perfectly ordered crystals, without zero-point energy, spin–orbit coupling, a Hubbard U or long-range dispersion forces. VASP gives the energies, forces and stresses, and our own optimiser moves the atoms and the cell, with the stress corrected for the finite cutoff."}, "values": {"volume_Å3_per_atom": 14.74, "density_g_per_cm3": 5.02, "formation_energy_eV_per_atom": -0.835, "band_gap_eV": 1.22, "least_direct_gap_eV": 1.46, "magnetic_order": "none"}, "structure": {"origin_choice": 2, "cell": {"a": 5.687, "b": 11.837, "c": 12.264}, "sites": [["Ag", "16f", 0.125, 0.4225, 0.125], ["S", "8a", 0.125, 0.125, 0.125], ["O", "32h", 0.0251, 0.3003, 0.4455]], "relaxed_in": "PBE", "starting_structure": "a measured one from the Crystallography Open Database", "before_relaxation": {"space_group": "Fddd", "origin_choice": 2, "cell": {"a": 5.796, "b": 10.224, "c": 12.667}, "sites": [["Ag", "16f", 0.125, 0.4437, 0.125], ["S", "8a", 0.125, 0.125, 0.125], ["O", "32h", 0.0192, 0.2888, 0.4429]]}}, "measured": ["Measured at an unlisted temperature: a = 5.796 Å, b = 10.224 Å and c = 12.667 Å (Brese et al., Journal of Solid State Chemistry, 1990; COD 1509700). The relaxed volume is 10.0% larger. In the measured cell, the relaxed fractional coordinates put every atom within 0.22 Å of its measured place."], "notes_on_the_results": {"notes": ["Relaxed Ag₂SO₄: space group Fddd, 14 atoms in the primitive cell, 14.74 Å³ per atom, 5.02 g/cm³", "Neighbours: Ag has 6 O (2 at 2.30, 2 at 2.64 and 2 at 2.90 Å, the nearest two 164° apart) and 2 Ag at 3.06 Å [2 more O at 3.48 Å]. S has 4 O at 1.50 Å. O has 1 S at 1.50 Å and 3 Ag (1 at 2.30, 1 at 2.64 and 1 at 2.90 Å).", "Formation energy: −0.835 eV per atom, from fcc Ag (space group Fm-3m), orthorhombic S₈ (space group Fddd) and O₂ molecules.", "Magnetism: no moments. No lower state came from starting with parallel or opposed spins.", "Band gap (PBE): 1.22 eV, indirect, from a point near k = (0, 0, 0.83) to Γ. The least direct gap is 1.46 eV, at Γ. Here k is in the reciprocal axes of the conventional cell."]}, "run_times": {"this_calculation": ["VASP, PBE single point, 3 runs (14 atoms, 32 k-points, light settings): from 36 s to 39 s (both of those: spin-polarised) on 16 vCPUs, summing to 1.9 min.", "The learned potential PET-OMat, finite-difference Hessian to precondition DFT's relaxation, 3 runs (14 atoms): 10 to 13 s each on 4 vCPUs, summing to 35 s.", "VASP, PBE relaxation, 3 runs (14 atoms): from 2.1 min (96 k-points, 3 steps) to 5.8 min (32 k-points, 9 steps) on 16 vCPUs (AMD EPYC), summing to 10 min.", "VASP, PBE single point with band energies (14 atoms, 45 k-points, bands at 81 k-points): 1.7 min on 16 vCPUs (AMD EPYC).", "Together these used 3.7 vCPU-hours."]}}